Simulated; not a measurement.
{"formula": "KCaSnCl5", "space_group": "C2/c", "property": "relaxed structure and formation energy", "method": {"name": "r²SCAN+rVV10", "program": "dft"}, "notes": ["A learned potential took the relaxation's first steps, and DFT finished it. No distortion of lower symmetry was looked for, except any that an order of spins or orbitals brings, so the crystal may be unstable against one.", "The values with spin–orbit coupling rest on a further run, with no atom moved. All the others leave it out.", "The hull is built from a list of measured and predicted phases of these elements, in the same method. Most of those were relaxed by a learned potential and then loosely by DFT, which in a few left the potential's cell as it was.", "A label such as Cl1 counts that element's sites, in the structure's order.", "The formation energy is relative to bcc K, fcc Ca, grey Sn and Cl₂ molecules.", "Our list of phases has no other structure of this formula, so none was compared.", "The gap of a halide in r²SCAN+rVV10 is typically 25 to 35% too narrow, by our tests."], "values": {"formation_energy_eV_per_atom": -2.029, "energy_above_hull_meV_per_atom": 79, "cohesive_energy_eV_per_atom": 3.67, "band_gap_eV": 3.71, "gap_is_direct": false, "least_direct_gap_eV": 3.76, "density_g_per_cm3": 2.5, "volume_Å3_per_atom": 31.12, "magnetic_order": "none", "formation_energy_with_spin_orbit_eV_per_atom": -2.025, "band_gap_with_spin_orbit_eV": 3.66, "least_direct_gap_with_spin_orbit_eV": 3.7, "dimensions_of_bonding": 3, "is_polar": false, "nearest_neighbours_Å": {"Sn–Cl": 2.59, "Ca–Cl": 2.74, "K–Cl": 3.15}, "neighbours": {"K": "7 Cl at 3.15 to 3.30 Å", "Ca": "6 Cl (2 at 2.74 and 4 at 2.75 Å) [CaCl₆ octahedron, angles 79 to 101°]", "Sn": "5 Cl (2 at 2.59, 2 at 2.78 and 1 at 3.30 Å) [2 more Cl at 3.73 Å]", "Cl1": "2 Ca at 2.75 Å (159° apart), 1 K at 3.15 Å and 1 Sn at 3.30 Å", "Cl2": "1 Sn at 2.59 Å, 1 Ca at 2.75 Å and 1 K at 3.30 Å", "Cl3": "1 Ca at 2.74 Å, 1 Sn at 2.78 Å and 2 K at 3.19 and 3.22 Å"}, "shortest_distances_of_other_pairs_Å": {"Ca–Sn": 3.89}, "lowest_mixture_of_other_formulas": [{"formula": "KCa2Cl5", "space_group": "P2_1/c", "share_of_atoms": 0.5, "formation_energy_eV_per_atom": -2.702, "structure_is_by_analogy": true}, {"formula": "KSn2Cl5", "space_group": "I4/mcm", "share_of_atoms": 0.5, "formation_energy_eV_per_atom": -1.514, "structure_is_from": "the Materials Project"}], "energy_above_that_mixture_meV_per_atom": 79}, "structure": {"cell": {"a": 9.887, "b": 11.108, "c": 9.895, "beta": 113.61}, "sites": [["K", "4e", 0, 0.0792, 0.25], ["Ca", "4c", 0.25, 0.25, 0], ["Sn", "4e", 0, 0.4989, 0.25], ["Cl", "4e", 0, 0.7957, 0.25], ["Cl", "8f", 0.0321, 0.3291, 0.0855], ["Cl", "8f", 0.2007, 0.0217, 0.0735]], "relaxed_in": "r²SCAN+rVV10", "before_relaxation": {"source": "a calculated one from the Alexandria database", "space_group": "C2/c", "cell": {"a": 10.111, "b": 11.405, "c": 10.301, "beta": 114.33}, "sites": [["K", "4e", 0, 0.07, 0.25], ["Ca", "4c", 0.25, 0.25, 0], ["Sn", "4e", 0, 0.4909, 0.25], ["Cl", "4e", 0, 0.7803, 0.25], ["Cl", "8f", 0.044, 0.3237, 0.0967], ["Cl", "8f", 0.2042, 0.026, 0.0688]]}}, "notes_on_the_results": {"notes": ["Through its 6 Cl, Ca shares edges with 2 Sn, and corners with 2 Ca (Ca–Cl–Ca 159°) and 2 Sn. Through its 5 Cl, Sn shares edges with 2 Ca, and corners with 2 Ca. That count leaves out K.", "No moments survive from a start with parallel spins.", "The band gap is indirect, from a point near k = (0.42, 0.05, −0.66) to the zone-boundary point k = (0.5, 0.5, −0.5). At their nearest, the two edges' k-points lie 0.30 Å⁻¹ apart. The least direct gap lies at a point near k = (0.34, 0.33, −0.55). Here k is in the reciprocal axes of the conventional cell."], "on_the_method": {"known_error": "On compounds with a large volume per atom in our tests, it missed measured formation enthalpies by 0.06 eV per atom and volumes by 1.7% on average. Its competing phases and elements may have used any of our builds. Put on one zero, their energies agreed within 0.13 meV per atom in nine of ten, but about one magnetic run in fifty ended in another state."}}, "run_times": {"relaxation_and_ground_state": ["The learned potential PET-MAD, first guess at the structure, which DFT may not use (16 atoms): 12 s on 4 vCPUs (Intel Xeon).", "r²SCAN+rVV10 single point, 2 runs (16 atoms): 13 s (3×3×3 k-mesh, spin-polarised) and 20 s (96 k-points) on 16 vCPUs (Intel Xeon).", "r²SCAN+rVV10 single point (16 atoms, 16 k-points): 14 s on 4 vCPUs (Intel Xeon).", "r²SCAN+rVV10 relaxation (16 atoms, 3×3×3 k-mesh, 6 steps): 13 s on 16 vCPUs (Intel Xeon).", "r²SCAN+rVV10 single point with band energies, 3 runs (16 atoms, 3×3×3 k-mesh): from 16 s (bands at 44 k-points) to 31 s (bands at 46 k-points) on 16 vCPUs (Intel Xeon), summing to 64 s.", "r²SCAN+rVV10+SOC single point with band energies (16 atoms, 16 k-points, bands at 14 k-points): 9 s on 16 vCPUs (AMD EPYC).", "Together these used 33 vCPU-minutes."]}}